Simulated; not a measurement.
{"formula": "Sr2TaN3", "space_group": "C2/c", "property": "Seebeck coefficient against doping and temperature", "of": {"carriers": "electrons"}, "method": {"name": "Boltzmann equation at a constant relaxation time, on r²SCAN's bands with spin–orbit coupling", "program": "The DFT code and BoltzTraP2 26.3.1", "known_error": "In our only tests with gaps over 1 eV in r²SCAN, on three oxides and TiCoSb, whose gaps reach 2.2 eV, it fell short of all 14 measured coefficients, typically by a third. Our checks add no k-points between the lines that a note describes, so a value can occasionally be off by several times what they show, above all where many bands cross near an edge, as in a supercell."}, "notes": ["Each mass is that of one parabolic band with as many electrons and the same conductivity or Seebeck coefficient.", "The values without an axis are for grains of all orientations side by side. In so low a symmetry the axes are the conductivity's principal ones, which are found anew at each doping and temperature.", "While one sign of carrier conducts, the coefficient depends on how the relaxation time changes with energy, and not on its length. The second set of values has scattering in proportion to the density of states, which in doped crystals missed measurements by more, nearly always falling short, and sometimes had the wrong sign.", "Doping only moves the Fermi level in the static crystal's bands, which is crude at 10²¹ per cm³. Phonon drag and polarons are left out, and whether the crystal can be so doped or so heated isn't calculated.", "The remaining notes are on the crystal's structure and ground state.", "The gap in r²SCAN is typically 20 to 30% too narrow, by our tests."], "caution": "Some of these results are doubtful; see the notes after them.", "structure": {"cell": {"a": 6.014, "b": 11.276, "c": 12.593, "beta": 92.23}, "sites": [["Sr", "8f", 0.2309, 0.116, 0.4234], ["Sr", "8f", 0.2445, 0.2013, 0.8594], ["Ta", "8f", 0.2347, 0.4982, 0.3364], ["N", "4e", 0, 0.5822, 0.25], ["N", "4e", 0, 0.9999, 0.25], ["N", "8f", 0.1714, 0.3373, 0.3745], ["N", "8f", 0.2117, 0.0934, 0.0411]], "relaxed_in": "r²SCAN", "starting_structure": "a measured one from the Crystallography Open Database"}, "values": {"net_doping_per_cm3": [1e+18, 1e+19, 1e+20, 1e+21], "seebeck_coefficient_microvolt_per_K": {"300 K": [-662, -464, -271, -97], "600 K": [-743, -545, -348, -158], "900 K": [-783, -585, -387, -192]}, "seebeck_coefficient_with_scattering_by_density_of_states_microvolt_per_K": {"300 K": [-581, -384, -198, -87], "600 K": [-704, -506, -312, -141], "900 K": [-758, -559, -362, -174]}, "seebeck_coefficient_by_axis_microvolt_per_K": {"best conducting": {"300 K": [-674, -476, -283, -110], "600 K": [-756, -557, -360, -168], "900 K": [-790, -591, -393, -196]}, "second": {"300 K": [-639, -441, -248, -79], "600 K": [-720, -522, -325, -137], "900 K": [-764, -566, -368, -176]}, "third": {"300 K": [-653, -455, -260, null], "600 K": [-721, -522, -324, -135], "900 K": [-774, -576, -379, -192]}}, "conductivity_over_relaxation_time_1e18_per_ohm_m_s": {"300 K": [0.016, 0.16, 1.5, 11], "600 K": [0.011, 0.11, 1.1, 9.9], "900 K": [0.0097, 0.097, 0.96, 9.0]}, "conductivity_over_relaxation_time_by_axis_1e18_per_ohm_m_s": {"best conducting": {"300 K": [0.027, 0.27, 2.6, 22], "600 K": [0.022, 0.22, 2.2, 20], "900 K": [0.02, 0.2, 2.0, 19]}, "second": {"300 K": [0.011, 0.11, 1.0, 6.3], "600 K": [0.0065, 0.065, 0.63, 5.1], "900 K": [0.005, 0.05, 0.5, 4.3]}, "third": {"300 K": [0.0089, 0.089, 0.85, null], "600 K": [0.0056, 0.056, 0.54, 4.3], "900 K": [0.0044, 0.044, 0.44, 3.8]}}, "fermi_level_above_the_conduction_band_bottom_eV": {"300 K": [-0.13, -0.07, -0.01, 0.07], "600 K": [-0.33, -0.21, -0.09, 0.05], "900 K": [-0.54, -0.37, -0.19, 0.01]}, "conductivity_mass_in_electron_masses": {"300 K": [1.8, 1.8, 1.9, 2.5], "600 K": [2.5, 2.5, 2.5, 2.9], "900 K": [2.9, 2.9, 2.9, 3.1]}, "seebeck_mass_in_electron_masses": {"300 K": [3.7, 3.7, 3.7, 3.5], "600 K": [3.5, 3.5, 3.4, 3.3], "900 K": [3.1, 3.1, 3.1, 3.0]}, "highest_power_factor_over_relaxation_time_1e10_W_per_m_K2_s": {"300 K": 14, "600 K": 25, "900 K": 33}, "doping_at_that_power_factor_per_cm3": {"300 K": 4e+20, "600 K": 8e+20, "900 K": 1e+21}, "seebeck_coefficient_at_that_power_factor_microvolt_per_K": {"300 K": -172, "600 K": -176, "900 K": -192}, "gap_of_these_bands_eV": 2.89}, "ground_state": {"method": "r²SCAN", "program": "dft", "energy_above_hull_meV_per_atom": 0, "magnetic_order": "none"}, "notes_on_the_results": {"notes": ["The bands have a gap of 2.89 eV, against a gap of 2.90 eV without spin–orbit coupling.", "The sums count the calculated bands' states within 1.2 eV of the band edges, with BoltzTraP2's limit on the Fermi function's argument (fd._FD_XMAX) set to 60. For the second set, our script finds the mean squared velocity at each energy in bins of 0.005 meV, on up to eight randomly shifted k-meshes.", "BoltzTraP2 interpolated the bands from 332 k-points that symmetry leaves distinct, and misses further points near the edges by about 3 meV. The crystal's lattice planes lie up to 12.6 Å apart, so each k-point near a band edge was put on a line of 12 across the zone, at right angles to those planes. As a check, the sums were repeated with lines of half as many, and with a Fourier series that is smoother from one line to the next, each time with other random shifts. That changes the given tables of Seebeck coefficients and conductivities by 5% or less, with a coefficient's size taken as at least 86 μV/K and at most 500. Any that it changes by over 5%, or doesn't give, is null, as is an axis's coefficient wherever its conductivity is. So is any mass or power factor that rests on one, or itself changes by over 10%, or whose best doping isn't settled.", "The highest power factor is sought among the dopings of 10¹⁷ to 10²¹ per cm³ that give the coefficient the carriers' own sign, and leave the Fermi level within 0.5 eV of the gap. At 900 K it is still rising at one of those limits.", "The remaining notes are on the crystal's structure and ground state.", "An estimate puts this formula's other structure higher. It rests on a stored DFT result in the DFT code's r²SCAN+rVV10, shifted by a fit to the scale of the DFT code's r²SCAN. Only the shift depends on a structure that a learned potential relaxed."]}, "run_times": {"this_property": ["r²SCAN+SOC single point with band energies, 2 runs (24 atoms, 24 k-points): 44 s (bands at 34 k-points) and 2.4 min (bands at 129 k-points) on 16 vCPUs (AMD EPYC).", "r²SCAN+SOC single point with band energies, 2 runs (24 atoms, 24 k-points): 2.5 min (bands at 102 k-points) and 6.9 min (bands at 101 k-points) on 16 vCPUs (Intel Xeon).", "BoltzTraP2, band interpolation and Boltzmann transport, 3 runs (24 atoms, 21 bands): from 18 s (170 irreducible k-points) to 28 s (332 irreducible k-points) on 4 vCPUs (AMD EPYC), summing to 65 s.", "Together these used 3.4 vCPU-hours."]}}